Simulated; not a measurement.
{"formula": "BaPt(AsO4)2", "space_group": "C2/m", "property": "large polarons", "method": {"name": "r²SCAN, by Fröhlich's model and Feynman's solution of it, from the band masses, the Born charges and the vibrations at Γ", "program": "dft", "known_error": "In our tests on six simple semiconductors and halides, the electrons' coupling lay within 20% of the value that follows from measurements in five (listed by Devreese, arXiv:cond-mat/0004497) and was half of it in CuCl (whose measured phonon we took from memory), and holes, edges of d or f bands and compounds of Pb, Bi or Po weren't tested."}, "notes": ["Spin–orbit coupling is left out. Where an edge is made of the levels of Pt or As, other than s levels, it can change that carrier's mass severalfold, and the other values change with the mass.", "Masses are in electron masses, at the polar phonons' energy from each band edge, and α is the Fröhlich coupling. The model leaves out short-range forces, which can trap a carrier whatever its α.", "Here k is in the reciprocal vectors of the cell that is given.", "The remaining notes are on the crystal's structure and ground state.", "In our tests on compounds of Rh, Ir, Pd, Pt or Au with oxygen or a halogen, the gap in r²SCAN was typically 30 to 50% narrower than HSE06's, which may itself be too wide."], "values": {"electron_frohlich_coupling": 4.94, "electron_polaron_binding_meV": 197, "electron_polaron_mass_m_e": null, "hole_frohlich_coupling": null, "hole_polaron_binding_meV": null, "hole_polaron_mass_m_e": null, "mean_longitudinal_polar_phonon_meV": 37}, "structure": {"cell": {"a": 8.154, "b": 5.436, "c": 7.888, "beta": 95.17}, "sites": [["Ba", "2a", 0, 0, 0], ["Pt", "2c", 0, 0, 0.5], ["As", "4i", 0.3732, 0, 0.6948], ["O", "4i", 0.2443, 0, 0.5148], ["O", "4i", 0.312, 0, 0.8899], ["O", "8j", 0.0001, 0.2466, 0.3108]], "relaxed_in": "r²SCAN", "starting_structure": "a calculated one, made by putting other elements into a structure from the Materials Project or the Crystallography Open Database and relaxing it with the learned potential PET-OMat"}, "ground_state": {"method": "r²SCAN", "program": "dft", "energy_above_hull_meV_per_atom": 21, "magnetic_order": "none"}, "notes_on_the_results": {"notes": ["ε∞ is 3.80 and ε₀ is 10.4, and 1/ε∞ − 1/ε₀, as a mean over directions, is 0.162. The longitudinal polar modes that screen most lie between 9 and 110 meV. One mean stands for them only roughly.", "Electrons, at the zone-boundary point k = (0.5, 0.5, 0): the conductivity mass is 1.5, and α uses ⟨√m⟩² = 2.1. Summed over the polar modes, α is 4.94, and with a mean phonon of 37 meV the length √(ħ/2mω) is 7.0 Å. The polaron is bound by 197 meV, and its mass is 26. With the band's anisotropy, the coupling is taken to add to the polaron's mass as α = 7.23 would in a round band. By direction and band, the masses run from about 0.70 to 16 or more, so one mass stands for them only roughly. The polaron's mass counts as no value, since at so strong a coupling it rises steeply with any error in α, and the carrier may trap itself.", "Holes, at the zone-boundary point k = (1, 0, 0): the conductivity mass is 2.1, and α uses ⟨√m⟩² = 3.8. Summed over the polar modes, α is 6.40, and with a mean phonon of 37 meV the length √(ħ/2mω) is 5.2 Å. The polaron is bound by 271 meV, and its mass is 87. With the band's anisotropy, the coupling is taken to add to the polaron's mass as α = 8.39 would in a round band. By direction and band, the masses run from about 1.4 to 430 or more, so one mass stands for them only roughly. The polaron's binding and mass are unsure, since so strongly coupled a carrier may well trap itself and hop, which a large polaron's model doesn't describe. None of these numbers for the holes counts as a value, since in some directions their band turns back short of the energy at which its mass is fitted, which can make the conductivity mass several times too light, and since in r²SCAN another valley at a point near k = (0.99, 0, −0.31), or a flat stretch of the band, lies within 0.05 eV of their edge, and the model leaves that out."]}, "run_times": {"this_property": ["r²SCAN DFPT Γ-point phonons, permittivity and Born charges with their ground state (12 atoms, 96 k-points, further k-points of its own for the field's response): 3.2 min on 4 vCPUs (Intel Xeon Platinum 8259CL).", "r²SCAN single point with band energies, 2 runs (12 atoms, 63 k-points): 7 s (bands at 105 k-points) and 11 s (bands at 189 k-points) on 16 vCPUs (AMD EPYC).", "r²SCAN single point with band energies, 4 runs (12 atoms, 63 k-points): from 11 s (bands at 15 k-points) to 15 s (bands at 20 k-points) on 4 vCPUs, summing to 50 s.", "Together these used 21 vCPU-minutes."]}}